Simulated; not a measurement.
{"formula": "KEuCuH4", "space_group": "P2_1/m", "property": "band gap", "method": {"name": "HSE06, without phonons or spin–orbit coupling", "program": "our DFT code", "known_error": "In our tests on three rock-salt chalcogenides of divalent europium, HSE06's gap was 1 to 1.5 eV narrower than the measured one, and we have no test on its other compounds."}, "notes": ["The least direct gap is taken within one spin.", "With divalent europium this gap depends on the code: VASP's is usually about 0.3 eV narrower than our DFT code's.", "HSE06's band edges were sought on its k-mesh, at points where the ground state's bands lie at or near their edges, and where its own levels pointed to a narrower gap. So a place that symmetry doesn't fix is usually taken from those bands, and is only rough.", "HSE06 with spin–orbit coupling isn't set up here for magnets.", "Coordinates of k are in the reciprocal axes of the conventional cell.", "The remaining notes are on the crystal's structure and ground state.", "r²SCAN can make the volume of a compound of divalent Eu 5% too small.", "r²SCAN puts europium's filled 4f states too high, so the real gap may be much wider than r²SCAN's.", "r²SCAN can choose the wrong magnetic order, or give one to a crystal that really has none."], "caution": "The crystal's structure or ground state is in some doubt; see the notes after the results.", "structure": {"cell": {"a": 5.363, "b": 5.408, "c": 7.543, "beta": 96.5}, "sites": [["K", "2e", 0.2378, 0.25, 0.4], ["Eu", "2e", 0.7189, 0.25, 0.9812], ["Cu", "2e", 0.204, 0.25, 0.8069], ["H", "2e", 0.2044, 0.25, 0.0258], ["H", "2e", 0.9265, 0.25, 0.703], ["H", "4f", 0.3863, 0.0169, 0.7719]], "relaxed_in": "r²SCAN", "starting_structure": "a guess, made by putting other elements into another crystal's structure, and relaxing or resizing it with learned potentials"}, "values": {"band_gap_eV": 2.23, "gap_type": "indirect, but nearly direct", "valence_top_at": "zone-boundary point k = (0.5, 0, 0)", "conduction_bottom_at": "near k = (0.34, 0.36, −0.01)", "least_direct_gap_eV": 2.24, "least_direct_gap_at": "near k = (0.34, 0.36, −0.01)", "band_gap_with_spin_orbit_eV": null}, "ground_state": {"method": "r²SCAN", "program": "our DFT code", "energy_above_hull_meV_per_atom": 0, "band_gap_eV": 0.58, "magnetic_order": "ferromagnetic", "kind_of_order_is_decided_in_this_method": false}, "notes_on_the_results": {"notes": ["Both edges belong to the majority spin.", "The remaining notes are on the crystal's structure and ground state.", "The magnetic order is undecided, since the lowest states are too close to rank with confidence.", "The gap depends on the order: in r²SCAN and on the same k-points, another state, with opposed spins and no net moment, has a gap that is 0.09 eV wider."]}, "run_times": {"this_property": ["Our DFT code, HSE06 single point with band energies (14 atoms, 36 k-points, bands at 9 k-points, spin-polarised): 31 s on 16 vCPUs (AMD EPYC)."]}}